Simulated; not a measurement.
{"formula": "Li3NbO4", "space_group": "I-43m", "property": "shifts of the vibrations at Γ with pressure", "method": {"name": "harmonic modes at Γ, from force constants by perturbation theory in r²SCAN, in cells with 2% less and more volume, with the shape and atoms relaxed", "program": "The DFT code, with our own scripts for the modes and their slopes", "known_error": "In our tests on 14 insulators without moments, half of 62 measured slopes, all under 10 cm⁻¹ per GPa, were met within 0.4, and nine in ten within 1.1."}, "notes": ["A Grüneisen parameter is −d ln ν/d ln V, and a slope is that times the frequency over the bulk modulus, both at zero pressure and 0 K.", "In our tests, two codes' Grüneisen parameters differed by up to 0.15 for lines above 170 cm⁻¹, and mostly by up to 0.4 for those from 90 to 150, and none under 90 was compared. For a line near 90 cm⁻¹ that pressure softens fast, they were −5.9 and −4.4.", "Polar modes are taken at their transverse frequencies.", "The remaining notes are on the crystal's structure and ground state.", "In a wide-gap oxide of Ti, V, Nb, Ta, Mo or W, the gap in r²SCAN is typically 0 to 15% below the measured edge of absorption, by our tests."], "structure": {"cell": {"a": 8.397}, "sites": [["Li", "24g", 0.121, 0.121, 0.3938], ["Nb", "8c", 0.3594, 0.3594, 0.3594], ["O", "8c", 0.1134, 0.1134, 0.1134], ["O", "24g", 0.1229, 0.1229, 0.6373]], "relaxed_in": "r²SCAN", "starting_structure": "a measured one from the Crystallography Open Database"}, "values": {"highest_mode_slope_cm-1_per_GPa": 4.3, "highest_mode_gruneisen_parameter": 0.54, "least_gruneisen_parameter_of_modes_from_50_cm-1": 0.39, "modes": [{"frequency_cm-1": 145, "symmetry": "E", "allowed_in": "Raman", "gruneisen_parameter": 2.5, "slope_cm-1_per_GPa": 3.5, "kinetic_energy_and_motion": "Nb 81%; bends Nb₄O₁₆ groups"}, {"frequency_cm-1": 268, "symmetry": "A1", "allowed_in": "Raman", "gruneisen_parameter": 0.69, "slope_cm-1_per_GPa": 1.8, "kinetic_energy_and_motion": "Nb 69%, O 17%; bends Nb₄O₁₆ groups"}, {"frequency_cm-1": 365, "symmetry": "A1", "allowed_in": "Raman", "gruneisen_parameter": 2.62, "slope_cm-1_per_GPa": 9.2, "kinetic_energy_and_motion": "Li 69%, O 29%"}, {"frequency_cm-1": 376, "symmetry": "A1", "allowed_in": "Raman", "gruneisen_parameter": 1.83, "slope_cm-1_per_GPa": 6.6, "kinetic_energy_and_motion": "Li 52%, O 40%"}, {"frequency_cm-1": 473, "symmetry": "A1", "allowed_in": "Raman", "gruneisen_parameter": 0.66, "slope_cm-1_per_GPa": 3.0, "kinetic_energy_and_motion": "Li 53%, O 33%"}, {"frequency_cm-1": 522, "symmetry": "A1", "allowed_in": "Raman", "gruneisen_parameter": 0.39, "slope_cm-1_per_GPa": 1.9, "kinetic_energy_and_motion": "O 90%; stretches Nb–O symmetrically"}, {"frequency_cm-1": 569, "symmetry": "T2", "allowed_in": "Raman and infrared", "gruneisen_parameter": 0.68, "slope_cm-1_per_GPa": 3.7, "kinetic_energy_and_motion": "O 51%, Li 35%; stretches Nb–O"}, {"frequency_cm-1": 674, "symmetry": "T2", "allowed_in": "Raman and infrared", "gruneisen_parameter": 0.7, "slope_cm-1_per_GPa": 4.5, "kinetic_energy_and_motion": "O 79%, Nb 17%; stretches Nb–O antisymmetrically"}, {"frequency_cm-1": 774, "symmetry": "T2", "allowed_in": "Raman and infrared", "gruneisen_parameter": 0.65, "slope_cm-1_per_GPa": 4.8, "kinetic_energy_and_motion": "O 96%; stretches Nb–O"}, {"frequency_cm-1": 827, "symmetry": "A1", "allowed_in": "Raman", "gruneisen_parameter": 0.54, "slope_cm-1_per_GPa": 4.3, "kinetic_energy_and_motion": "O 92%; stretches Nb–O symmetrically"}], "other_modes_as_cm-1_and_gruneisen_parameter": [[124, 3.3], [186, 2.05], [189, 2.91], [222, 2.26], [258, 3.03], [263, 2.44], [264, 1.54], [286, 1.44], [291, 2.29], [292, 1.94], [302, 1.92], [311, 2.24], [311, 1.09], [318, 2.41], [320, 2.48], [324, 2.13], [336, 1.58], [355, 1.54], [363, 1.68], [379, 1.62], [397, 1.57], [413, 1.01], [431, 1.03], [438, 1.34]], "bulk_modulus_GPa": 104}, "ground_state": {"method": "r²SCAN", "program": "dft", "energy_above_hull_meV_per_atom": 0, "magnetic_order": "none"}, "notes_on_the_results": {"notes": ["5 more frequencies, from 454 to 752 cm⁻¹, aren't listed.", "A separate calculation of its harmonic spectrum, by frozen waves, found no imaginary mode at its own wavevectors."]}, "run_times": {"this_property": ["r²SCAN relaxation in a fixed cell, 3 runs (32 atoms, 5×5×5 k-mesh): from 19 s to 51 s (both of those: 6 steps) on 16 vCPUs (AMD EPYC), summing to 91 s.", "r²SCAN DFPT Γ-point phonons with their ground state, 3 runs (32 atoms, 32 k-points): 2.2 to 5.1 min each on 16 vCPUs, summing to 11 min.", "Together these used 3.2 vCPU-hours."]}}